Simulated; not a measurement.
{"series": "Core levels of the products of the adsorption of fluorinating gases on bare monoclinic HfO₂(001)", "what_changes": "the gas", "about": "These values are gathered from the members' own records, and the series may have further members that aren't given here. A pair of members is compared in the methods that have both. The methods disagree on it if two put it in opposite orders, each by more than any stated margin, and it's otherwise too close to tell if one is within that margin. Signs are counted likewise. A percentage is null where the mean size is within the margin. Agreement between methods doesn't show that they're right.", "quantities": [{"quantity": "F 1s binding energy from the clean face's vacuum level, in eV", "methods_and_checks": ["Plane-wave PAW DFT in VASP 6.6.1, as the difference of total energies with and without a core hole, corrected on a surface for the hole's periodic images. Each functional takes the same structure, which r²SCAN+rVV10 in our DFT code relaxed, mostly from a learned potential's proposal. Each element's binding energies are tied to one measured line, so the functionals' agreement on their size shows little, and it's their changes between members that test them. The runs have a frozen core, and on our test molecules r²SCAN's 2p shifts of Al, Si, P and S were on average 6 to 7% larger than all-electron PySCF's, by up to 0.6 eV, and some metals' were off by as large a share or more. A small shift whose initial- and final-state parts nearly cancel can be off by a larger one. A member with unlike atoms of an element gives the sort that its note names. Unless the quantity names an element, that atom can be of another element from one member to the next, as the one that binds comes first. Outside metals each face has its own zero, its vacuum level, so a change of binding energy between faces includes that of their potentials, and spectra wouldn't show it as it stands. Members can differ in their site and coverage, and their own records have the known errors."], "members": [{"member": "HF", "note": "1s of F, bonded to Hf of the surface; its sort is unchecked against measurements", "r²SCAN": 690.49, "HSE06": 690.43, "PBEsol": 690.49}, {"member": "F2", "note": "1s of F, bonded to 2 Hf of the surface; its sort is unchecked against measurements", "r²SCAN": 691.08, "HSE06": 691.02, "PBEsol": 691.05}, {"member": "NF3", "note": "1s of F, bonded to 2 Hf of the surface; its sort is unchecked against measurements", "r²SCAN": 690.57, "HSE06": 690.5, "PBEsol": 690.58}, {"member": "ClF3", "note": "1s of F, bonded to 2 Hf of the surface; the mean of 1 at 690.44 and 1 at 691.20 in r²SCAN; its sort is unchecked against measurements", "r²SCAN": 690.82, "HSE06": 690.77, "PBEsol": 690.81}, {"member": "XeF2", "note": "1s of F, bonded to 2 Hf of the surface; its sort is unchecked against measurements", "r²SCAN": 690.35, "HSE06": 690.28, "PBEsol": 690.34}], "agreement": {"margin": 0.1, "all methods": {"on_each_member's_sign": {"agree": 5, "disagree": 0}, "on_each_pair's_order": {"agree": 9, "disagree": 0, "too_close_to_tell": 1}}, "HSE06 against r²SCAN": {"on_each_member's_sign": {"agree": 5, "disagree": 0}, "on_each_pair's_order": {"agree": 9, "disagree": 0, "too_close_to_tell": 1}, "mean_difference": -0.062, "mean_absolute_difference_as_percent_of_the_mean_size": 0.0, "mean_absolute_difference_in_changes_between_members_as_percent_of_their_mean_size": 2.8}, "PBEsol against r²SCAN": {"on_each_member's_sign": {"agree": 5, "disagree": 0}, "on_each_pair's_order": {"agree": 9, "disagree": 0, "too_close_to_tell": 1}, "mean_difference": -0.008, "mean_absolute_difference_as_percent_of_the_mean_size": 0.0, "mean_absolute_difference_in_changes_between_members_as_percent_of_their_mean_size": 5.0}}}, {"quantity": "shift of the named atom's line from the free molecule's, in eV", "methods_and_checks": ["Plane-wave PAW DFT in VASP 6.6.1, as the difference of total energies with and without a core hole, corrected on a surface for the hole's periodic images. Each functional takes the same structure, which r²SCAN+rVV10 in our DFT code relaxed, mostly from a learned potential's proposal. Each element's binding energies are tied to one measured line, so the functionals' agreement on their size shows little, and it's their changes between members that test them. The runs have a frozen core, and on our test molecules r²SCAN's 2p shifts of Al, Si, P and S were on average 6 to 7% larger than all-electron PySCF's, by up to 0.6 eV, and some metals' were off by as large a share or more. A small shift whose initial- and final-state parts nearly cancel can be off by a larger one. A member with unlike atoms of an element gives the sort that its note names. Unless the quantity names an element, that atom can be of another element from one member to the next, as the one that binds comes first. Outside metals each face has its own zero, its vacuum level, so a change of binding energy between faces includes that of their potentials, and spectra wouldn't show it as it stands. Members can differ in their site and coverage, and their own records have the known errors."], "members": [{"member": "HF", "note": "1s of F, bonded to Hf of the surface; counted from free HF's F bonded to H; its sort is unchecked against measurements", "r²SCAN": -3.82, "HSE06": -3.88, "PBEsol": -3.82}, {"member": "F2", "note": "1s of F, bonded to 2 Hf of the surface; counted from free F2's F bonded to F; its sort is unchecked against measurements", "r²SCAN": -5.67, "HSE06": -5.71, "PBEsol": -5.79}, {"member": "NF3", "note": "1s of F, bonded to 2 Hf of the surface; counted from free NF3's F bonded to N; its sort is unchecked against measurements", "r²SCAN": -4.23, "HSE06": -4.35, "PBEsol": -4.19}, {"member": "ClF3", "note": "2p3/2 of Cl in ClF, bonded to F, and to O of the surface; counted from free ClF3's Cl bonded to 3 F; its own record has a doubt; its sort is unchecked against measurements. Its energy was slow to settle, probably as electrons drifted into a level that the hole pulls down, so every functional's value may include some or all of that transfer.", "r²SCAN": -3.44, "HSE06": -3.32, "PBEsol": -3.39}, {"member": "XeF2", "note": "3d5/2 of Xe, bonded to Hf of the surface; counted from free XeF2's Xe bonded to 2 F; its sort is unchecked against measurements", "r²SCAN": -3.93, "HSE06": -4.17, "PBEsol": -3.84}], "agreement": {"margin": 0.1, "all methods": {"on_each_member's_sign": {"agree": 5, "disagree": 0}, "on_each_pair's_order": {"agree": 9, "disagree": 0, "too_close_to_tell": 1}}, "HSE06 against r²SCAN": {"on_each_member's_sign": {"agree": 5, "disagree": 0}, "on_each_pair's_order": {"agree": 10, "disagree": 0}, "mean_difference": -0.068, "mean_absolute_difference_as_percent_of_the_mean_size": 2.8, "mean_absolute_difference_in_changes_between_members_as_percent_of_their_mean_size": 16.4}, "PBEsol against r²SCAN": {"on_each_member's_sign": {"agree": 5, "disagree": 0}, "on_each_pair's_order": {"agree": 9, "disagree": 0, "too_close_to_tell": 1}, "mean_difference": 0.012, "mean_absolute_difference_as_percent_of_the_mean_size": 1.4, "mean_absolute_difference_in_changes_between_members_as_percent_of_their_mean_size": 9.7}}}, {"quantity": "shift from the substrate's own line, of a surface atom that the species has changed, in eV", "methods_and_checks": ["Plane-wave PAW DFT in VASP 6.6.1, as the difference of total energies with and without a core hole, corrected on a surface for the hole's periodic images. Each functional takes the same structure, which r²SCAN+rVV10 in our DFT code relaxed, mostly from a learned potential's proposal. Each element's binding energies are tied to one measured line, so the functionals' agreement on their size shows little, and it's their changes between members that test them. The runs have a frozen core, and on our test molecules r²SCAN's 2p shifts of Al, Si, P and S were on average 6 to 7% larger than all-electron PySCF's, by up to 0.6 eV, and some metals' were off by as large a share or more. A small shift whose initial- and final-state parts nearly cancel can be off by a larger one. A member with unlike atoms of an element gives the sort that its note names. Unless the quantity names an element, that atom can be of another element from one member to the next, as the one that binds comes first. Outside metals each face has its own zero, its vacuum level, so a change of binding energy between faces includes that of their potentials, and spectra wouldn't show it as it stands. Members can differ in their site and coverage, and their own records have the known errors."], "members": [{"member": "HF", "note": "4f7/2 of surface Hf bonded to 4 O, and to F of the species; its sort is unchecked against measurements", "r²SCAN": 0.0, "HSE06": 0.01, "PBEsol": 0.03}, {"member": "F2", "note": "4f7/2 of surface Hf bonded to 5 O, and to F of the species; the mean of 1 at -0.03 and 2 at 0.36 in r²SCAN; its sort is unchecked against measurements", "r²SCAN": 0.23, "HSE06": 0.26, "PBEsol": 0.24}, {"member": "NF3", "note": "4f7/2 of surface Hf bonded to 5 O, and to 2 F of the species; its sort is unchecked against measurements", "r²SCAN": 0.43, "HSE06": 0.43, "PBEsol": 0.42}, {"member": "ClF3", "note": "4f7/2 of surface Hf bonded to 5 O, and to F of the species; its sort is unchecked against measurements", "r²SCAN": 0.17, "HSE06": 0.18, "PBEsol": 0.19}, {"member": "XeF2", "note": "4f7/2 of surface Hf bonded to 5 O, and to F and Xe of the species; its sort is unchecked against measurements", "r²SCAN": 0.24, "HSE06": 0.27, "PBEsol": 0.23}], "agreement": {"margin": 0.1, "all methods": {"on_each_member's_sign": {"agree": 4, "disagree": 0, "too_close_to_tell": 1}, "on_each_pair's_order": {"agree": 7, "disagree": 0, "too_close_to_tell": 3}}, "HSE06 against r²SCAN": {"on_each_member's_sign": {"agree": 4, "disagree": 0, "too_close_to_tell": 1}, "on_each_pair's_order": {"agree": 7, "disagree": 0, "too_close_to_tell": 3}, "mean_difference": 0.016, "mean_absolute_difference_as_percent_of_the_mean_size": 7.5, "mean_absolute_difference_in_changes_between_members_as_percent_of_their_mean_size": 8.6}, "PBEsol against r²SCAN": {"on_each_member's_sign": {"agree": 4, "disagree": 0, "too_close_to_tell": 1}, "on_each_pair's_order": {"agree": 7, "disagree": 0, "too_close_to_tell": 3}, "mean_difference": 0.008, "mean_absolute_difference_as_percent_of_the_mean_size": 7.5, "mean_absolute_difference_in_changes_between_members_as_percent_of_their_mean_size": 11.8}}}]}